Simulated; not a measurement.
{"formula": "La6ReI10", "space_group": "P-1", "property": "relaxed structure and formation energy", "method": {"name": "r²SCAN+rVV10", "program": "our DFT code", "known_error": "On compounds with a large volume per atom in our tests, it missed measured formation enthalpies by 0.06 eV per atom and volumes by 1.7% on average. Its competing phases and elements may have used any of our builds. Put on one zero, their energies agreed within 0.13 meV per atom in nine of ten, but about one magnetic run in fifty ended in another state."}, "notes": ["A learned potential took the relaxation's first steps, and DFT finished it. No distortion of lower symmetry was looked for, except any that an order of spins or orbitals brings, so the crystal may be unstable against one.", "The values with spin–orbit coupling rest on a further run, with no atom moved and the spins started along c. All the others leave it out. In our tests on six compounds, our DFT code and VASP differed by 0.01 eV per atom on average in the coupling's effect on the formation energy.", "In our tests the cohesive energies of 22 transition metals missed by 0.4 eV per atom on average, and a compound carries its elements' errors in proportion.", "A label such as La1 counts that element's sites, in the structure's order.", "The formation energy is relative to double hcp La, hcp Re and solid I₂.", "Our list of phases has no other structure of this formula, so none was compared.", "Its gap is called direct or indirect in the zone of the magnetic cell, which is twice as large as the crystal's primitive cell and folds its bands.", "r²SCAN+rVV10 can choose the wrong magnetic order, or give one to a crystal that really has none."], "caution": "Some of these results are doubtful; see the notes after them.", "structure": {"cell": {"a": 8.009, "b": 10.028, "c": 10.008, "alpha": 108.58, "beta": 97.53, "gamma": 106.19}, "sites": [["La", "2i", 0.0232, 0.7052, 0.9089], ["La", "2i", 0.1147, 0.037, 0.7533], ["La", "2i", 0.3623, 0.1348, 0.174], ["Re", "1a", 0, 0, 0], ["I", "2i", 0.0904, 0.3686, 0.8146], ["I", "2i", 0.1957, 0.7245, 0.6347], ["I", "2i", 0.2772, 0.0888, 0.466], ["I", "2i", 0.3761, 0.4714, 0.2794], ["I", "2i", 0.4494, 0.8125, 0.0923]], "relaxed_in": "r²SCAN+rVV10", "before_relaxation": {"source": "a guess, made by putting other elements into another crystal's structure, and relaxing or resizing it with learned potentials", "space_group": "P-1", "cell": {"a": 8.1, "b": 9.985, "c": 10.094, "alpha": 107.83, "beta": 97.12, "gamma": 105.47}, "sites": [["La", "2i", 0.0292, 0.7154, 0.9148], ["La", "2i", 0.1142, 0.0407, 0.7623], ["La", "2i", 0.3732, 0.1396, 0.1817], ["Re", "1a", 0, 0, 0], ["I", "2i", 0.0918, 0.3725, 0.8185], ["I", "2i", 0.1978, 0.7299, 0.64], ["I", "2i", 0.2647, 0.0859, 0.4625], ["I", "2i", 0.3613, 0.4672, 0.2783], ["I", "2i", 0.4532, 0.8146, 0.0897]]}}, "values": {"formation_energy_eV_per_atom": -1.461, "energy_above_hull_meV_per_atom": 12, "cohesive_energy_eV_per_atom": 4.28, "band_gap_eV": 0.63, "gap_is_direct": false, "least_direct_gap_eV": 0.66, "density_g_per_cm3": 5.35, "volume_Å3_per_atom": 41.76, "magnetic_order": "antiferromagnetic", "kind_of_order_is_decided_in_this_method": true, "net_moment_μB_per_formula_unit": 0.0, "formation_energy_with_spin_orbit_eV_per_atom": -1.442, "band_gap_with_spin_orbit_eV": 0.55, "dimensions_of_bonding": 3, "is_polar": false, "nearest_neighbours_Å": {"La–Re": 2.84, "La–I": 3.16}, "neighbours": {"La1, La2 and La3": "1 Re at 2.84 to 2.88 Å, 5 I at 3.16 to 3.45 Å and 4 La at 3.97 to 4.16 Å", "Re": "6 La (2 at 2.84, 2 at 2.87 and 2 at 2.88 Å) [octahedron]", "I1, I2 and I3": "3 La at 3.23 to 3.45 Å", "I4": "2 La at 3.16 and 3.17 Å (78° apart)", "I5": "4 La at 3.32 to 3.36 Å"}, "lowest_mixture_of_other_formulas": [{"formula": "LaI2", "space_group": "P6_3/mmc", "share_of_atoms": 0.794, "formation_energy_eV_per_atom": -1.654, "structure_is_by_analogy": true}, {"formula": "La2Re2I", "space_group": "P6_3/mmc", "share_of_atoms": 0.147, "formation_energy_eV_per_atom": -0.572, "structure_is_by_analogy": true}, {"formula": "LaI", "space_group": "P6_3/mmc", "share_of_atoms": 0.059, "formation_energy_eV_per_atom": -1.293, "structure_is_from": "the Materials Project"}], "energy_above_that_mixture_meV_per_atom": 12}, "notes_on_the_results": {"notes": ["The hull is built from a list of measured and predicted phases of these elements, in the same method. Most of those were relaxed by a learned potential and then loosely by DFT, which in a few left the potential's cell as it was. Unlike the crystal, the competing phases and elements weren't searched for opposed orders of spins that no one atom holds, which could lower some of them.", "Through its 5 I, La1 shares edges with 2 La, and corners with 6 La (La–I–La 76 to 172°). Through its 5 I, La2 shares edges with 2 La, and corners with 7 La (La–I–La 76 to 172°). Through its 5 I, La3 shares edges with 3 La, and corners with 5 La (La–I–La 76 to 170°). That count leaves out Re.", "The LaI₂ in the mixture lies 9 meV per atom below a measured form, which is in space group I4/mmm (COD 1529708).", "Each spin is spread over several atoms or lies between them. The spin density's absolute value adds up to 3.19 μB per formula unit, and the moments within atomic spheres, without their signs, to 0.99. The state that counts as parallel spins has a net moment of 3.00 μB per formula unit.", "Where a spin is spread over several atoms, as here, the gap in r²SCAN+rVV10 was typically about half of HSE06's in our tests."]}, "run_times": {"relaxation_and_ground_state": ["The learned potential PET-MAD, first guess at the structure, which DFT may not use (17 atoms): 16 s on 4 vCPUs (AMD EPYC).", "Our DFT code, r²SCAN+rVV10 single point, 13 runs: from 15 s to 85 s (both of those: 17 atoms, 36 k-points, spin-polarised, light settings) on 16 vCPUs, summing to 9.4 min.", "Our DFT code, r²SCAN+rVV10 relaxation, 5 runs (17 atoms): from 54 s (60 k-points, 5 steps) to 2.4 min (80 k-points, spin-polarised, 2 steps) on 16 vCPUs (Intel Xeon), summing to 9.3 min.", "Our DFT code, r²SCAN+rVV10 single point, 31 runs (spin-polarised, light settings): from 17 s (17 atoms, 12 k-points) to 11 min (34 atoms, 6 k-points) on 4 vCPUs (Intel Xeon), summing to 67 min.", "Our DFT code, r²SCAN+rVV10 single point, 8 runs (34 atoms, spin-polarised): from 2.1 min (48 k-points) to 17 min (96 k-points) on 16 vCPUs (Intel Xeon), summing to 51 min.", "Our DFT code, r²SCAN+rVV10 relaxation (34 atoms, 48 k-points, spin-polarised, 2 steps): 74 s on 16 vCPUs (Intel Xeon).", "Our DFT code, r²SCAN+rVV10 single point with band energies, 4 runs (34 atoms, spin-polarised): from 47 s (12 k-points, bands at 12 k-points) to 5.3 min (48 k-points, bands at 97 k-points) on 16 vCPUs (Intel Xeon), summing to 13 min.", "Our DFT code, r²SCAN+rVV10+SOC single point with band energies (34 atoms, 12 k-points, bands at 12 k-points): 1.7 h on 16 vCPUs (Intel Xeon).", "Together these used 54 vCPU-hours."]}}